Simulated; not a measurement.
{"formula": "RbLiPaBr6", "space_group": "P-31c", "property": "electric field gradients and quadrupole couplings", "method": {"name": "r²SCAN+rVV10", "program": "dft", "known_error": "In our tests on 74 crystals, none a known magnet or with a U, 83 quadrupole couplings lay typically 10% from the measured ones, but small ones can be far off, and in four salts with nearly degenerate d orbitals Fe's Mössbauer splittings were mostly 1.6 to 3 times too large."}, "notes": ["The gradients are for atoms at rest. Vzz is the tensor's principal value of largest size. A coupling is the size of eQVzz/h, for the isotope's tabulated quadrupole moment Q (Stone, IAEA, INDC(NDS)-0833, 2021).", "Spin–orbit coupling is left out, which can move the gradients at and beside Pa. In our tests it moved some heavy elements' by next to nothing, and Bi's in Bi₂Se₃ by over half.", "The gradients are those of the magnetic state, whose order, uneven filling of the orbitals or slight distortion can give a site a gradient or an asymmetry that the structure's symmetry forbids. Where it makes a site's atoms differ, the largest is given. An NQR line leaves out the hyperfine field of that order, which would split it.", "The remaining notes are on the crystal's structure and ground state.", "Few compounds of Pa have been made, so a missing competing phase is likelier than usual.", "A partly filled 5f shell has several states in r²SCAN, and a calculation can end in one that is up to 0.1 eV per atom above the lowest, with another gap and another ranking of the magnetic orders.", "r²SCAN puts the filled 5f levels of protactinium too high and the empty ones too low, so the real gap may be much wider than r²SCAN's, as it was by 1.5 to 2 eV in our tests of three dioxides.", "With spin–orbit coupling a gap in r²SCAN+rVV10 is usually too narrow, so it needn't be nearer the real one than the gap without.", "r²SCAN+rVV10 can choose the wrong magnetic order, or give one to a crystal that really has none."], "caution": "The crystal's structure or ground state is in some doubt; see the notes after the results.", "structure": {"cell": {"a": 7.138, "c": 14.822}, "sites": [["Rb", "2b", 0, 0, 0], ["Li", "2c", "1/3", "2/3", 0.25], ["Pa", "2d", "2/3", "1/3", 0.25], ["Br", "12i", 0.0061, 0.3712, 0.1415]], "relaxed_in": "r²SCAN+rVV10", "starting_structure": "a calculated one from the Alexandria database"}, "values": {"sites": {"Rb": {"Vzz_1e21_V_per_m2": -1.41, "asymmetry": 0.0, "isotope": "87Rb", "quadrupole_coupling_size_MHz": 4.55, "highest_NQR_line_MHz": 2.27}, "Li": {"Vzz_1e21_V_per_m2": -0.009, "asymmetry": 0.0, "isotope": "7Li", "quadrupole_coupling_size_MHz": 0.0085, "highest_NQR_line_MHz": 0.0042}, "Pa": {"Vzz_1e21_V_per_m2": null}, "Br": {"Vzz_1e21_V_per_m2": 6.69, "asymmetry": 0.76, "Vzz_axis": "towards a neighbouring Pa", "isotope": "79Br", "quadrupole_coupling_size_MHz": 50.0, "highest_NQR_line_MHz": 27.3}}}, "ground_state": {"method": "r²SCAN+rVV10", "program": "dft", "energy_above_hull_meV_per_atom": 28, "magnetic_order": "ferromagnetic", "kind_of_order_is_decided_in_this_method": false}, "notes_on_the_results": {"notes": ["In 10²¹ V/m², Vzz comes out as +0.13 (asymmetry 0.00) at Pa. That isn't given as a value, since the f shell may be partly filled, and this calculation can't be relied on for which of its orbitals are filled.", "By Löwdin's projections, Br's p orbital along the axis of Vzz holds 1.73 electrons, and the two across it 1.85 each on average. These counts move charge from anions to cations, so they compare only between sites with like neighbours, and to about 0.03 electron. In our tests an imbalance of under 0.2 electron followed the gradient poorly.", "The remaining notes are on the crystal's structure and ground state.", "The ground state's moments on protactinium are the spins alone, without the orbital moments that spin–orbit coupling brings. The real moments on protactinium, and their order, may be quite different, or they may vanish.", "The magnetic order is undecided, since the lowest states are too close to rank with confidence. The spins lie 7.1 Å or more apart and hardly couple, so they would be paramagnetic at all but the lowest temperatures."]}, "run_times": {"this_property": ["r²SCAN+rVV10 single point with electric field gradients (18 atoms, 75 k-points, spin-polarised): 22 s on 16 vCPUs (AMD EPYC).", "r²SCAN+rVV10 single point (18 atoms, 75 k-points, spin-polarised): 30 s on 16 vCPUs (AMD EPYC).", "Together these used 14 vCPU-minutes."]}}